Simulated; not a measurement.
{"formula": "Tl2LaP2S7", "space_group": "C2/m", "property": "spin–orbit splittings at the band edges", "method": {"name": "r²SCAN with spin–orbit coupling", "program": "dft", "known_error": "In our tests on 11 semiconductors with no atom heavier than tellurium, r²SCAN's split-off energies were typically 5% under the measured ones (in Carrier and Wei, arXiv:cond-mat/0403409), while its gaps are usually too narrow, and its spin splittings have had only one test against measurement (Sakano et al., arXiv:1205.3005)."}, "notes": ["The bands, and so the gap, were made self-consistent with spin–orbit coupling, with no atom moved.", "The crystal has an inversion, which with time reversal keeps every level twofold, so no band's spins are split.", "Coordinates of k are in the reciprocal axes of the conventional cell.", "The remaining notes are on the crystal's structure and ground state.", "The gap in r²SCAN+rVV10 is typically 20 to 30% too narrow, by our tests."], "values": {"r²SCAN_gap_without_the_coupling_eV": 2.42, "r²SCAN_gap_with_the_coupling_eV": 2.36, "valence_top_at": "near k = (0.29, 0, −0.42)", "conduction_bottom_at": "near k = (0.54, 0, −0.35)", "valence_spin_splitting_meV": 0, "valence_spin_splitting_coefficient_α_eV_Å": 0, "conduction_spin_splitting_meV": 0, "conduction_spin_splitting_coefficient_α_eV_Å": 0}, "structure": {"cell": {"a": 20.618, "b": 6.639, "c": 9.272, "beta": 108.07}, "sites": [["Tl", "4i", 0.0096, 0, 0.252], ["Tl", "4i", 0.3154, 0, 0.6761], ["La", "4i", 0.3466, 0, 0.1628], ["P", "4i", 0.1645, 0, 0.0698], ["P", "4i", 0.4536, 0, 0.5349], ["S", "4i", 0.2133, 0, 0.906], ["S", "4i", 0.2324, 0, 0.2825], ["S", "4i", 0.4897, 0, 0.7618], ["S", "8j", 0.0994, 0.2504, 0.5592], ["S", "8j", 0.1028, 0.2451, 0.0417]], "relaxed_in": "r²SCAN+rVV10", "starting_structure": "a calculated one from the Materials Project"}, "ground_state": {"method": "r²SCAN+rVV10", "program": "dft", "energy_above_hull_meV_per_atom": 0, "magnetic_order": "none"}, "notes_on_the_results": {"notes": ["Without the coupling, neither edge is a threefold level that lies clear of the other bands, so no split-off energy is given."]}, "run_times": {"this_property": ["r²SCAN single point (24 atoms, 16 k-points): 16 s on 4 vCPUs (AMD EPYC).", "r²SCAN single point (24 atoms, 64 k-points): 10 s on 16 vCPUs (AMD EPYC).", "r²SCAN single point with band energies, 3 runs (24 atoms, 16 k-points): from 14 s (bands at 50 k-points) to 17 s (bands at 60 k-points) on 16 vCPUs (AMD EPYC), summing to 48 s.", "r²SCAN+SOC single point with band energies (24 atoms, 16 k-points, with a search for the band edges over many further k-points): 56 s on 16 vCPUs (AMD EPYC).", "Together these used 31 vCPU-minutes."]}}